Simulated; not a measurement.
{"formula": "XeNO3F", "space_group": "P2_1/c", "property": "orbital make-up of the electronic states", "method": {"name": "r²SCAN+rVV10, with Löwdin's projections of the states", "program": "our DFT code", "known_error": "In our tests on 61 crystals, our DFT code and VASP agreed within 0.05 eV on a centre and 1 point on a share nine times in ten, but another choice of orbitals often changes a share by 10 to 60% of itself, and typically moves a centre by 0.1 eV, or by 0.3 for an early metal's d and 0.7 for a metal's p."}, "notes": ["Our DFT code projects the states on free atoms' orbitals, made orthogonal by Löwdin's method, and our own script averages over energy, so counts and shares are approximate.", "A shell's centre is the mean energy of the middle 80% of its filled states, over all its element's atoms, and its marks are the means around their 10% and 90% points. Its count includes its share of the bonds, so a formally empty shell has one too.", "What a shell has below the lowest energy that is counted, as in the 2s bands of N, O and F, is left out, so its count can be short.", "Energies are from the valence-band top, and states are counted down to −12 eV. A shell may have gaps between its marks, so its centre is a mean and needn't be a level. Weight in a distant band can pull a mark far out, and the centre too.", "The shares of the highest filled and the lowest empty state are means over any states that are degenerate with them. Those within 0.3 eV can differ, since a flatter band nearby can outweigh that state.", "The rest of the states lies in shells that aren't named, such as most elements' outer s, or in no orbital, as between the atoms.", "These states are calculated without spin–orbit coupling, which would split Xe 5p.", "The remaining notes are on the crystal's structure and ground state.", "In a crystal of molecules, the gap in r²SCAN+rVV10 was typically 35 to 45% narrower than by G₀W₀ in our tests."], "values": {"filled_shells": {"Xe 5p": {"electrons_per_atom": 4.7, "centre_eV": -2.71, "lower_mark_eV": -5.8, "upper_mark_eV": -0.7}, "N 2p": {"electrons_per_atom": 1.8, "centre_eV": -7.45, "lower_mark_eV": -8.2, "upper_mark_eV": -6.4}, "O 2p": {"electrons_per_atom": 4.4, "centre_eV": -2.92, "lower_mark_eV": -8.0, "upper_mark_eV": -0.3}, "F 2p": {"electrons_per_atom": 5.5, "centre_eV": -2.7, "lower_mark_eV": -5.0, "upper_mark_eV": -1.0}}, "shares_within_0.3_eV_of_the_valence_band_top_percent": {"O 2p": 88, "Xe 5p": 6, "F 2p": 4, "the rest": 1}, "shares_within_0.3_eV_of_the_conduction_band_bottom_percent": {"Xe 5p": 55, "O 2p": 21, "F 2p": 17, "N 2p": 1, "the rest": 6}, "shares_of_the_highest_filled_state_percent": {"O 2p": 92, "Xe 5p": 4, "F 2p": 3, "the rest": 1}, "shares_of_the_lowest_empty_state_percent": {"Xe 5p": 55, "O 2p": 20, "F 2p": 17, "N 2p": 1, "the rest": 7}}, "structure": {"cell": {"a": 4.676, "b": 8.667, "c": 9.316, "beta": 91.08}, "sites": [["Xe", "4e", 0.1576, 0.042, 0.2773], ["N", "4e", 0.487, 0.1837, 0.0393], ["O", "4e", 0.2895, 0.1244, 0.9731], ["O", "4e", 0.3219, 0.7383, 0.0082], ["O", "4e", 0.4909, 0.6629, 0.3161], ["F", "4e", 0.1683, 0.0677, 0.6276]], "relaxed_in": "r²SCAN+rVV10", "starting_structure": "a measured one from the Crystallography Open Database"}, "ground_state": {"method": "r²SCAN+rVV10", "program": "our DFT code", "energy_above_hull_meV_per_atom": 176, "magnetic_order": "none"}, "run_times": {"this_property": ["Our DFT code, r²SCAN+rVV10 single point with density of states (24 atoms, 54 k-points, 504-point k-mesh for the density of states): 63 s on 16 vCPUs (Intel Xeon)."]}}